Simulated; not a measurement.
{"formula": "Li14P2O3N6", "space_group": "P-3", "property": "effective masses", "method": {"name": "r²SCAN without spin–orbit coupling or phonons, as the bare bands' conductivity masses, averaged over each edge's carriers at 300 K", "program": "The DFT code and BoltzTraP2 26.3.1", "known_error": "We have no test on bands as narrow as its holes', whose masses depend strongly on the functional, and whose real carriers often hop as small polarons, while in our tests the electrons' masses of 12 semiconductors were 8% off HSE06's."}, "notes": ["A carrier's mass is the harmonic mean over directions.", "The distance to the next band is the least at one k-point, among the states within 0.1 eV of the edge.", "Values are capped at 50 mₑ. A heavier mass is only rough, and the interpolation's noise can make it far too light.", "Coordinates of k are in the reciprocal axes of the conventional cell.", "The remaining notes are on the crystal's structure and ground state.", "The gap in r²SCAN is typically 20 to 30% too narrow, by our tests."], "structure": {"cell": {"a": 5.633, "c": 7.966}, "sites": [["Li", "2c", 0, 0, 0.2503], ["Li", "6g", 0.0452, 0.3526, 0.0893], ["Li", "6g", 0.0809, 0.7035, 0.4087], ["P", "2d", "1/3", "2/3", 0.7274], ["O", "1a", 0, 0, 0], ["O", "2d", "1/3", "2/3", 0.9472], ["N", "6g", 0.0698, 0.694, 0.6748]], "relaxed_in": "r²SCAN", "starting_structure": "a calculated one from the Materials Project"}, "values": {"electron_mass_mₑ": 0.68, "electron_masses_by_direction_mₑ": {"in the ab plane": 0.68, "along c": 0.67}, "electron_density_of_states_mass_mₑ": 0.66, "effective_density_of_conduction_states_at_300_K_per_cm3": 1.3e+19, "conduction_bottom_at": "Γ", "distance_to_the_next_conduction_band_eV": 0.54, "hole_mass_mₑ": 3.2, "hole_masses_by_direction_mₑ": {"in the ab plane": 2.2, "along c": "over 50"}, "hole_density_of_states_mass_mₑ": 11, "effective_density_of_valence_states_at_300_K_per_cm3": 9.8e+20, "valence_top_at": "near k = (0.64, −0.31, 0.45)", "distance_to_the_next_valence_band_eV": 0.0}, "ground_state": {"method": "r²SCAN", "program": "dft", "energy_above_hull_meV_per_atom": 0, "magnetic_order": "none"}, "notes_on_the_results": {"notes": ["Holes, whose edge lies at a point near k = (0.64, −0.31, 0.45): 2.18 mₑ in the ab plane and 64 along c, with a harmonic mean of 3.22. Their density-of-states mass, with all bands and valleys, is 11.5 mₑ. Two bands meet at the edge."]}, "run_times": {"this_property": ["r²SCAN single point with band energies, 5 runs (25 atoms, 48 k-points): from 5 s (bands at 52 k-points) to 12 s (bands at 320 k-points) on 16 vCPUs (AMD EPYC), summing to 44 s.", "r²SCAN single point with band energies (25 atoms, 48 k-points, bands at 1 k-point): 7 s on 4 vCPUs (AMD EPYC).", "BoltzTraP2, band interpolation and Boltzmann transport (25 atoms, 4 bands, 573 irreducible k-points): 6 s on 4 vCPUs (Intel Xeon).", "Together these used 13 vCPU-minutes."]}}